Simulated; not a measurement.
{"formula": "Gd3AlC", "space_group": "Pm-3m", "property": "phonon spectrum", "method": {"name": "harmonic phonons by finite displacements in r²SCAN", "program": "The DFT code for the forces and phonopy 4.13 for the interpolation, with our own scripts for the force constants and sums", "known_error": "In our tests on crystals that r²SCAN makes magnetic metals, the highest optical frequency at Γ, without any longitudinal shift, was typically 4% from the measured one and at worst 19% (12 crystals), but it gave a stable ferromagnet (hcp Co) a large imaginary mode in two programs."}, "notes": ["The force constants are from frozen waves at 7 distinct wavevectors, on a superlattice that is at least 13 Å across. The softest waves were calculated again with more k-points.", "Its magnetic state has less symmetry than its space group, as has any distortion that comes with it, which can split modes, and where it makes two kinds of one named point, the softer is listed.", "The electrons are smeared by 0.15 eV, which weakens any anomaly that comes from the Fermi surface.", "The sums over the modes are given whether or not the crystal survives to each temperature, and leave out anharmonicity, thermal expansion, the electrons' part and the spins' part.", "The k-points can move a metal's low modes far: in our tests a denser mesh raised one by half in one metal, and made a large imaginary one real in another.", "An instability that the Fermi surface causes between the calculated wavevectors could be missed, as could a weak one to a uniform strain.", "The Debye temperature is that of a Debye spectrum with the same mean frequency, and can lie far from the usual one, which rests on the sound waves.", "The dispersion's lines are in the reciprocal axes of the conventional cell, and run from Γ up to the wave that doubles the primitive cell. A point with * is interpolated, which is least sure for the lowest branches, and can make a real mode imaginary. The moments make some equivalent directions unlike. Each line is only one of those, and its indices don't say which.", "The remaining notes are on the crystal's structure and ground state.", "r²SCAN can choose the wrong magnetic order in a metal."], "caution": "Some of these results are doubtful; see the notes after them.", "values": {"has_imaginary_modes": false, "highest_frequency_cm-1": 475, "optical_frequencies_at_gamma_cm-1": [67, 67, 68, 140, 140, 140, 155, 159, 159, 234, 270, 270], "frequencies_at_zone_boundary_cm-1": {"R": [13, 18, 18, 110, 110, 110, 125, 127, 175, 175, 175, 197, 468, 471, 471], "M": [23, 76, 76, 83, 83, 118, 121, 124, 168, 177, 177, 178, 319, 461, 461], "X": [58, 59, 69, 80, 81, 94, 132, 132, 145, 162, 163, 191, 299, 309, 475]}, "dispersion_cm-1": {"(ζ, 0, 0)": {"ζ = 0": [0, 0, 0, 67, 67, 68, 140, 140, 140, 155, 159, 159, 234, 270, 270], "ζ = 1/8*": [24, 25, 38, 67, 68, 70, 139, 140, 142, 157, 160, 165, 248, 277, 310], "ζ = 1/4*": [43, 44, 67, 67, 71, 74, 137, 138, 144, 160, 162, 177, 274, 292, 388], "ζ = 3/8*": [54, 56, 68, 77, 77, 87, 134, 134, 145, 162, 163, 187, 293, 304, 451], "ζ = 1/2": [58, 59, 69, 80, 81, 94, 132, 132, 145, 162, 163, 191, 299, 309, 475]}, "(ζ, ζ, 0)": {"ζ = 0": [0, 0, 0, 67, 67, 68, 140, 140, 140, 155, 159, 159, 234, 270, 270], "ζ = 1/8*": [34, 35, 50, 65, 71, 71, 138, 139, 145, 158, 162, 168, 259, 310, 320], "ζ = 1/4*": [49, 60, 66, 72, 76, 94, 131, 133, 155, 164, 169, 178, 300, 386, 401], "ζ = 3/8*": [36, 73, 73, 78, 81, 115, 124, 126, 167, 169, 175, 181, 317, 442, 449], "ζ = 1/2": [23, 76, 76, 83, 83, 118, 121, 124, 168, 177, 177, 178, 319, 461, 461]}, "(ζ, ζ, ζ)": {"ζ = 0": [0, 0, 0, 67, 67, 68, 140, 140, 140, 155, 159, 159, 234, 270, 270], "ζ = 1/8*": [38, 39, 61, 65, 72, 73, 136, 137, 147, 161, 163, 170, 296, 316, 329], "ζ = 1/4": [51, 51, 55, 89, 90, 97, 128, 130, 165, 170, 170, 180, 384, 393, 419], "ζ = 3/8*": [33, 36, 36, 105, 105, 109, 125, 127, 174, 174, 178, 188, 444, 449, 461], "ζ = 1/2": [13, 18, 18, 110, 110, 110, 125, 127, 175, 175, 175, 197, 468, 471, 471]}}, "density_of_states": {"bin_width_cm-1": 25, "percent_of_modes": [1, 7, 16, 11, 8, 12, 16, 9, 0, 0, 0, 1, 2, 3, 2, 2, 2, 3, 5]}, "mean_frequency_cm-1": 170, "mean_frequency_by_element_cm-1": {"Gd": 96, "Al": 172, "C": 388}, "debye_temperature_of_the_mean_frequency_K": 325, "widest_gap_cm-1": 37, "branch_groups": [{"branches": 12, "range_cm-1": [0, 197], "kinetic_energy_percent": {"Gd": 75, "Al": 25}}, {"branches": 3, "range_cm-1": [234, 475], "kinetic_energy_percent": {"C": 98}}], "zero_point_energy_meV_per_atom": 31.5, "vibrational_free_energy_meV_per_atom": {"50 K": 31, "100 K": 25, "200 K": 2, "298 K": -31, "600 K": -175, "1000 K": -426}, "vibrational_entropy_J_per_K_mol_atoms": {"50 K": 5.8, "100 K": 14.8, "200 K": 28.0, "298 K": 36.9, "600 K": 53.6, "1000 K": 66.2}, "isochoric_heat_capacity_J_per_K_mol_atoms": {"50 K": 9.5, "100 K": 16.4, "200 K": 21.4, "298 K": 23.1, "600 K": 24.4, "1000 K": 24.8}, "isochoric_specific_heat_at_298_K_J_per_g_K": 0.226, "mean_on_site_force_constant_N_per_m": {"Gd": 102, "Al": 48, "C": 110}, "rms_displacement_along_one_axis_at_298_K_Å": {"Gd": 0.099, "Al": 0.102, "C": 0.08}, "rms_displacement_along_one_axis_at_0_K_Å": {"Gd": 0.037, "Al": 0.061, "C": 0.062}}, "structure": {"cell": {"a": 4.944}, "sites": [["Gd", "3c", 0, 0.5, 0.5], ["Al", "1a", 0, 0, 0], ["C", "1b", 0.5, 0.5, 0.5]], "relaxed_in": "r²SCAN", "starting_structure": "a calculated one from the Materials Project"}, "ground_state": {"method": "r²SCAN", "program": "dft", "energy_above_hull_meV_per_atom": 0, "magnetic_order": "antiferromagnetic"}, "notes_on_the_results": {"notes": ["The zone's boundary is listed only where a wave doubles the cell. The softest mode there has 100% of its kinetic energy on Gd. Gd moves furthest.", "It's calculated as a metal, without LO–TO splitting, so if the real crystal has a gap, the top of each band of modes may be too low.", "The forces are those of its calculated antiferromagnetic order at 0 K.", "The remaining notes are on the crystal's structure and ground state.", "In its magnetic order, a distortion strains the crystal by up to 0.3% and shifts atoms by up to 0.05 Å, which is averaged out in the structure that is given."]}, "run_times": {"this_property": ["r²SCAN single point, 39 runs (spin-polarised): from 29 s (10 atoms, 512 k-points) to 9.7 min (40 atoms, 128 k-points) on 16 vCPUs (Intel Xeon), summing to 2.3 h.", "r²SCAN single point, 3 runs (20 atoms, 768 k-points, spin-polarised): 5.8 to 8.5 min each on 32 vCPUs (Intel Xeon), summing to 21 min.", "phonopy, phonon spectrum and thermal properties from given force constants (5 atoms): 1 s on 4 vCPUs (AMD EPYC).", "phonopy, phonon density of states from given force constants (5 atoms): 1 s on 4 vCPUs (AMD EPYC).", "phonopy, phonon dispersion from given force constants (5 atoms): 1 s on 4 vCPUs (AMD EPYC).", "Together these used 49 vCPU-hours."]}}